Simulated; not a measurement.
{"title": "Cl• taking H from (*C)₂(*CH)CH, on diamond(100)-(2×1), with one H on each dimer atom", "sort": "abstraction by a radical", "process": "chemical etching, by neutral molecules or atoms in a vacuum, with no ions, light or solvent", "equation": "(*C)₂(*CH)CH + Cl(g) → (*C)₂(*CH)C• + HCl(g)", "notation": "A star marks an atom that is bound to the rest of the solid, a dot a dangling bond, and (g) one molecule or atom in the gas.", "surface": "diamond(100)-(2×1), with one H on each dimer atom.", "molecules": ["Cl, chlorine atom"], "series": [{"series": "A radical takes an atom from the surface (the surface: diamond(100)-(2×1), with one H on each dimer atom; the site: 1; the bond: to H; the atom's end groups: H; the atom's bonds to the solid: 3)", "what_changes": "the etchant", "here": "Cl"}, {"series": "A radical takes an atom from the surface (the etchant: Cl; the atom's end groups: H; the atom's bonds to the solid: 3; the kind of bond: an end group's)", "what_changes": "the surface and its site", "here": "diamond(100)-(2×1), with one H on each dimer atom; site 1; (*C)₂(*CH)CH; bond to H"}], "method": {"slab": "The slab was cut from the bulk crystal, with 8 atomic layers and a back of H-ended dimers. The lowest 3 layers and their H are held. For this record DFT relaxed all but the 64 held atoms of the slab's 160 (C₁₂₈H₃₂), in a periodic cell of 10.06 by 10.06 Å at 90° (1.01 nm²) that is 25 Å high.", "dft": "Plane-wave PAW DFT, with a cutoff of 510 eV (around which the plane waves fade out), a 2×2 mesh of k-points shifted from Γ by 0.5 and 0.5 of a step, Gaussian smearing of 0.01 eV and a dipole correction. Each gas is one molecule in a box, at the same cutoff. Structures were converged on r²SCAN+rVV10's own forces, to 0.03 eV/Å unless a doubt says otherwise, by our optimiser, in which a learned potential only chooses the next point. Each energy is then a single point with a search for lower electronic states, magnetic ones included. The values in HSE06-D3(BJ), rev-vdW-DF2 and RPBE are such single points on r²SCAN+rVV10's structures, and not those methods' own minima or saddles. RPBE has no dispersion term, so can put a state that dispersion binds, as it does a large adsorbed molecule, far too high.", "search": "Paths were searched with the potential PET-MAD (PET-MAD-S 1.6, learned from r²SCAN without spin), with D3(BJ) added. From 1 choice of reacting atoms it relaxed 80 poses with the bonds half made, tried to climb from 3 of them to saddles, and drove the bonds from 10 other starts, and found 10 paths, repeats included. 2 of the lowest paths were then tried in DFT. The record gives one that runs downhill from the gas if there is one, and otherwise the lowest, preferring those without side reactions. A lower path, or another reaction altogether, may exist. Any barrier between the gas and the path's start wasn't searched for in DFT. Beside those counts, a second search from 23 new starts, with another learned potential, offered DFT one further path. The lowest product was also sought by a second search, from new starts.", "clusters": "A value “on a cluster” is the slab's in HSE06-D3(BJ), plus the named method's less HSE06-D3(BJ)'s on C4H10Cl, which is cut from each structure around the reacting atoms, with H on its 8 cut bonds. A gas is its own cluster. Those runs are the DFT code's, all-electron and scalar-relativistic, with the functionals in x2c-TZVPPall with added diffuse functions, and with no counterpoise correction. CCSD(T) is on restricted Hartree–Fock orbitals, with a frozen core and frozen natural orbitals, in x2c-TZVPPall, and MP2 adds the step to x2c-QZVPPall with diffuse functions, without extrapolating. Whatever the cluster leaves out, such as most of a molecule's binding by dispersion, stays the hybrid's.", "zero_point_terms": "They are harmonic, from the vibrations of 7 atoms at and around the reacting bonds, with all the others held.", "warnings": "The optimiser's points go through the program's interface for dynamics, which can warn of a trajectory's energy whenever the search jumps to an unrelated structure. A real change of electronic state at a given structure shows against its single point, and is then listed as a doubt."}, "known_errors": ["For five abstractions of H from silanes and germane by H or Br atoms in the gas, whose measured activation energies are 0.03 to 0.22 eV, r²SCAN+rVV10 and HSE06-D3(BJ) gave no barrier, and CCSD(T) on r²SCAN+rVV10's paths was 67% too low, so all missed our mark.", "In a random 44 steps with a whole barrier, a harder search from another seed moved that by a mean 0.04 eV (3%), and lowered no highest saddle by over 0.05 eV, but in two it found only a barrier 0.3 or 0.5 eV (5 or 48%) higher. Of eight with a partial or stray path, it lowered one by 1.05 eV (75% of those barriers' mean). Of 11 with no barrier, it gave a saddle in one. ", "Energies are electronic ones, extrapolated to no smearing, with no zero-point, thermal or entropy terms and no spin–orbit coupling. They hold for this slab and coverage, and the slab's size wasn't varied for this case."], "doubts": ["Semilocal DFT spreads an unpaired electron too widely, which usually lowers a radical's barriers, and can remove them.", "Spin–orbit coupling is left out. It lowers a free halogen atom more than a bound one, so energies from the gas are too low, slightly for Cl and most for I.", "Some of these results are doubtful; see the notes after them."], "reacting_bonds": {"mechanism_searched": "The radical takes H from C, and leaves with it.", "site_and_mechanism": "directly", "bonds_to_form": ["Cl161–H145"], "bonds_to_break": ["C113–H145"]}, "outcome": "No saddle was found. The atoms were dragged into the product's bonding, and fell out of it when they were let go. So as far as it was followed, the step needs only the rise to the products apart. The rest of the way to the gas wasn't calculated.", "values": [{"quantity": "rise with no saddle", "definition": "The energy of the products apart less that of the path's start. r²SCAN+rVV10 found no saddle on the way. The other methods didn't test for one.", "eV": {"r²SCAN+rVV10": 0.91, "CCSD(T) on a cluster": 0.67, "HSE06-D3(BJ)": 0.74, "rev-vdW-DF2": 1.07, "RPBE": 0.7, "ωB97M-V on a cluster": 0.7}, "agreement": "The slab's 3 methods with dispersion span 0.33 eV, or 36% of r²SCAN+rVV10's value.", "zero_point_term_to_add_eV": {"r²SCAN+rVV10": -0.12}}, {"quantity": "adsorption energy", "definition": "The energy of the path's start less that of the reactants apart. It's negative where the gas binds, before it reacts. Only places near the reacting sites were searched.", "eV": {"r²SCAN+rVV10": -0.93, "CCSD(T) on a cluster": -0.42, "HSE06-D3(BJ)": -0.65, "rev-vdW-DF2": -1.04, "RPBE": -0.75, "ωB97M-V on a cluster": -0.51}, "agreement": "The slab's 3 methods with dispersion agree on the sign, and span 0.39 eV, or 42% of r²SCAN+rVV10's value. RPBE, without dispersion, has the same sign as r²SCAN+rVV10.", "zero_point_term_to_add_eV": {"r²SCAN+rVV10": -0.04}}, {"quantity": "reaction energy", "definition": "The energy of the products apart less that of the reactants apart. It's negative where the step releases energy. The surface after was relaxed from this path's end, and may not be in its lowest form.", "eV": {"r²SCAN+rVV10": -0.03, "CCSD(T) on a cluster": 0.25, "HSE06-D3(BJ)": 0.09, "rev-vdW-DF2": 0.04, "RPBE": -0.05, "ωB97M-V on a cluster": 0.19}, "agreement": "The slab's 3 methods with dispersion lie on both sides of zero, and span 0.12 eV.", "zero_point_term_to_add_eV": {"r²SCAN+rVV10": -0.16}}], "notes": ["A separate search over sites and conformers found no product of this equation alone that lies more than 0.05 eV below this path's."], "states": {"about": "All of these are r²SCAN+rVV10's, unless a key names another method. An atom's number is its place in the cell, and a bonded neighbour is any atom within about 1.3 times the sum of the covalent radii, which at a saddle can be a mere contact. Energies count from the surface before the step, with any arriving gas far away. Stiff vibrations are the harmonic ones above 1300 cm⁻¹, of the atoms around the reacting bonds alone. Atoms' moments are Hirshfeld's. A slab's gap and edges are those of the whole thin slab at its k-points, surface states and underside included, so they aren't the material's own. Those points omit Γ, so they can overstate even the slab's gap, and serve only to compare states. Where a molecule has no bound empty level, its LUMO is a state of its box. The dipole is the whole cell's, and is positive where its positive end is on top.", "in_order": [{"state": "the surface before the step", "is": "a minimum", "lengths_Å": {"C113–H145": 1.09}, "stiff_vibrations_per_cm": [3019, 3032], "bonded_neighbours_Å": {"C113": "H145 1.09, C98 1.54, C102 1.54, C116 1.62", "H145": "C113 1.09"}, "bader_charges_e": {"C113": 0.01, "H145": -0.03}, "gap_eV": {"r²SCAN+rVV10": 4.38, "HSE06-D3(BJ)": 4.72}, "band_edges_from_the_vacuum_eV": {"r²SCAN+rVV10": {"highest_filled": -4.65, "lowest_empty": -0.27}, "HSE06-D3(BJ)": {"highest_filled": -5.1, "lowest_empty": -0.39}}, "dipole_e_Å": 0.0}, {"state": "the arriving gas", "is": "an atom of Cl", "bonded_neighbours_Å": {"Cl161": "none"}, "bader_charges_e": {"Cl161": 0.0}, "moments_muB": {"molecule": 1.0, "Cl161": 1.0}}, {"state": "the path's start", "is": "a minimum", "energy_eV": -0.93, "lengths_Å": {"Cl161–H145": 2.01, "C113–H145": 1.12}, "stiff_vibrations_per_cm": [2502, 3051], "bonded_neighbours_Å": {"C113": "H145 1.12, C102 1.53, C98 1.53, C116 1.62", "H145": "C113 1.12", "Cl161": "none"}, "bader_charges_e": {"C113": -0.04, "H145": 0.11, "Cl161": -0.47}, "moments_muB": {"cell": 1.0, "Cl161": 0.44}, "gap_eV": {"r²SCAN+rVV10": 0.21, "HSE06-D3(BJ)": 0.45}, "dipole_e_Å": -0.93}, {"state": "the path's end", "is": "no minimum, but the point to which the atoms were dragged", "energy_eV": -0.24, "lengths_Å": {"Cl161–H145": 1.29, "C113–H145": 2.87}}, {"state": "the surface after the step", "is": "a minimum", "stiff_vibrations_per_cm": [3020], "bonded_neighbours_Å": {"C113": "C98 1.51, C102 1.51, C116 1.59"}, "bader_charges_e": {"C113": -0.09}, "moments_muB": {"cell": 1.0, "C113": 0.65}, "gap_eV": {"r²SCAN+rVV10": 2.61, "HSE06-D3(BJ)": 3.33}, "band_edges_from_the_vacuum_eV": {"r²SCAN+rVV10": {"highest_filled": -4.33, "lowest_empty": -1.72}, "HSE06-D3(BJ)": {"highest_filled": -4.77, "lowest_empty": -1.44}}, "dipole_e_Å": -0.07}, {"state": "the leaving gas", "is": "a molecule of HCl", "lengths_Å": {"Cl161–H145": 1.28}, "stiff_vibrations_per_cm": [2972], "bonded_neighbours_Å": {"H145": "Cl161 1.28", "Cl161": "H145 1.28"}, "bader_charges_e": {"H145": 0.29, "Cl161": -0.29}, "homo_lumo_gap_eV": {"r²SCAN+rVV10": 7.77, "HSE06-D3(BJ)": 8.29}}]}, "structures": {"about": "Positions in Å of the reacting groups and the atoms that hold them, with the vacuum along +z. The minima and saddles are r²SCAN+rVV10's. The slab is periodic in its plane, so two bonded atoms may be printed a cell apart.", "the path's start": "C98 6.29 8.74 12.31; C102 8.80 8.74 12.31; C113 7.55 8.37 13.09; C116 7.55 6.75 13.10; H145 7.57 8.81 14.12; Cl161 8.02 9.43 15.98", "the surface after the step": "C98 6.29 8.75 12.32; C102 8.80 8.75 12.32; C113 7.55 8.35 13.05; C116 7.55 6.76 13.10"}, "notes_on_the_results": {"doubts": ["In the path's start the gas has no covalent bond to the surface, but has taken 0.5 of an electron from it by Bader's charges, and the gap is only 0.21 eV. Semilocal DFT favours such a transfer, so that state is probably too low."]}, "run_times": ["search for the step's paths with the learned potential PET-MAD and D3(BJ) (161 atoms): 662 s on 16 vCPUs (AMD EPYC).", "starts for a second search with the learned potential PET-MAD and D3(BJ) (161 atoms): 192 s on 8 vCPUs (AMD EPYC).", "searches for saddles and their ends with a learned potential, and not DFT (161 atoms): 22 s on one shared H100.", "single points on a second search's paths with the learned potential PET-MAD and D3(BJ) (161 atoms): 43 s on 4 vCPUs (Intel Xeon).", "r²SCAN+rVV10 relaxation, with the learned potential PET-MAD choosing the steps, 7 runs (159 to 161 atoms): 104 to 777 s each on 16 vCPUs (AMD EPYC, Intel Xeon).", "r²SCAN+rVV10 single point, with a search for lower electronic states, 9 runs (159 to 161 atoms): 111 to 475 s each on 16 vCPUs (AMD EPYC, Intel Xeon, Intel Xeon 6975P-C).", "r²SCAN+rVV10 relaxation of a molecule in the DFT code, with the learned potential PET-MAD choosing the steps, 2 runs (1 to 2 atoms): 43 to 75 s each on 8 vCPUs (AMD EPYC, Intel Xeon).", "r²SCAN+rVV10 single point of a molecule in the DFT code, with a search for lower electronic states, 2 runs (1 to 2 atoms): 46 to 127 s each on 8 vCPUs (AMD EPYC, Intel Xeon).", "r²SCAN+rVV10 search for saddles and their ends in the DFT code, with the learned potential PET-MAD choosing the steps (161 atoms): 8,149 s on 16 vCPUs (Intel Xeon).", "search for the lowest product with the learned potential PET-MAD and D3(BJ) (161 atoms): 170 s on 16 vCPUs (AMD EPYC).", "first guesses at the step's saddles with the learned potential PET-MAD and D3(BJ) (161 atoms): 174 s on 16 vCPUs (AMD EPYC).", "relaxations with a learned potential, and not DFT (159 atoms): 10 s on one shared H100.", "checks of the proposed structures with the learned potential PET-MAD and D3(BJ) (161 atoms): 49 s on 8 vCPUs (AMD EPYC).", "rev-vdW-DF2 single point of a molecule in the DFT code, with a search for lower electronic states, 2 runs (1 to 2 atoms): 34 to 102 s each on 8 vCPUs (AMD EPYC, Intel Xeon).", "RPBE single point of a molecule in the DFT code, with a search for lower electronic states, 2 runs (1 to 2 atoms): 14 to 35 s each on 8 vCPUs (AMD EPYC, Intel Xeon).", "HSE06-D3(BJ) single point of a molecule in the DFT code, with a search for lower electronic states, 2 runs (1 to 2 atoms): 24 to 33 s each on 8 vCPUs (AMD EPYC, Intel Xeon).", "rev-vdW-DF2 single point, with a search for lower electronic states (160 atoms): 104 s on 16 vCPUs (AMD EPYC 9755).", "RPBE single point, with a search for lower electronic states (160 atoms): 89 s on 16 vCPUs (Intel Xeon).", "HSE06-D3(BJ) single point, with a search for lower electronic states (160 atoms): 16 s on one H100.", "rev-vdW-DF2 single points on 2 structures in the DFT code, with a search for lower electronic states (161 atoms): 249 s on 16 vCPUs (AMD EPYC).", "RPBE single points on 2 structures in the DFT code, with a search for lower electronic states (161 atoms): 350 s on 16 vCPUs (Intel Xeon).", "HSE06-D3(BJ) single points on 2 structures in the DFT code, with a search for lower electronic states (161 atoms): 42 s on one H100.", "r²SCAN+rVV10 force constants by finite differences in the DFT code, 3 runs (159 to 161 atoms): 420 to 988 s each on 16 vCPUs (AMD EPYC, Intel Xeon).", "r²SCAN+rVV10 force constants by finite differences in the DFT code, 2 runs (1 to 2 atoms): 49 to 80 s each on 8 vCPUs (AMD EPYC, Intel Xeon).", "single points of a molecule or a capped cluster in HSE06-D3(BJ), ωB97M-V, r²SCAN+rVV10, in a triple-zeta basis, in the DFT code, 5 runs (1 to 15 atoms): 4 to 39 s each on 8 vCPUs (AMD EPYC, Intel Xeon).", "CCSD(T) of a molecule or a capped cluster in a triple-zeta basis, with MP2 in a quadruple-zeta one, in the DFT code, 5 runs (1 to 15 atoms): 3 to 823 s each on 8 vCPUs (AMD EPYC, Intel Xeon)."]}